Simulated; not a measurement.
{"series": "Loss of F from MF3Cl as a radical, in the gas", "what_changes": "the central atom, M", "about": "These values are gathered from the members' own records, and the series may have further members that aren't given here. A pair of members is compared in the methods that have both. The methods disagree on it if two put it in opposite orders, each by more than any stated margin, and it's otherwise too close to tell if one is within that margin. Signs are counted likewise. A percentage is null where the mean size is within the margin. Agreement between methods doesn't show that they're right.", "quantities": [{"quantity": "the reaction's enthalpy at 298 K, in kJ/mol", "methods_and_checks": [{"for": ["TiF3Cl", "ZrF3Cl", "HfF3Cl"], "about": "Single points, in Gaussian bases, on PBE0-D3(BJ) structures, with shared vibrational and spin–orbit terms. CCSD(T) is in a triple-zeta basis, with MP2's correction to quadruple zeta. A member may never have been made. The check that follows covers only the members that are marked as within it. On 30 measured transition metals' bond enthalpies (nearly all to F, Cl or methyl, and none of them to Zr or Hf), ωB97M-V is off by a mean of 18 kJ/mol (4.8%), and passes the marks that were set beforehand."}, {"for": ["CF3Cl", "SiF3Cl", "GeF3Cl", "SnF3Cl"], "about": "Single points, in Gaussian bases, on PBE0-D3(BJ) structures, with shared vibrational and spin–orbit terms. CCSD(T) is in a triple-zeta basis, with MP2's correction to quadruple zeta. A member may never have been made. The check that follows covers only the members that are marked as within it. On 36 measured main-group bond enthalpies (nearly all to H, halogens or alkyls, and none of them to Ga or In), ωB97M-V is off by a mean of 10 kJ/mol (3.1%), and passes the marks that were set beforehand."}], "members": [{"member": "TiF3Cl", "note": "It's within the check.", "ωB97M-V": 528.0, "PBE0-D3(BJ)": 531.2, "r²SCAN-D4": 573.8, "ωB97M(2)": 541.7, "CCSD(T)": 541.1}, {"member": "ZrF3Cl", "ωB97M-V": 643.6, "PBE0-D3(BJ)": 631.2, "r²SCAN-D4": 645.0, "ωB97M(2)": 641.2, "CCSD(T)": 641.9}, {"member": "HfF3Cl", "ωB97M-V": 663.3, "PBE0-D3(BJ)": 647.8, "r²SCAN-D4": 661.8, "ωB97M(2)": 659.2, "CCSD(T)": 671.8}, {"member": "CF3Cl", "note": "It's within the check.", "ωB97M-V": 514.9, "PBE0-D3(BJ)": 495.1, "r²SCAN-D4": 495.6, "ωB97M(2)": 510.4, "CCSD(T)": 509.7}, {"member": "SiF3Cl", "note": "It's within the check.", "ωB97M-V": 670.4, "PBE0-D3(BJ)": 642.5, "r²SCAN-D4": 652.5, "ωB97M(2)": 666.5, "CCSD(T)": 675.1}, {"member": "GeF3Cl", "note": "It's within the check.", "ωB97M-V": 504.7, "PBE0-D3(BJ)": 493.5, "r²SCAN-D4": 500.9, "ωB97M(2)": 513.8, "CCSD(T)": 520.4}, {"member": "SnF3Cl", "note": "It's within the check.", "ωB97M-V": 446.9, "PBE0-D3(BJ)": 432.4, "r²SCAN-D4": 441.3, "ωB97M(2)": 451.4, "CCSD(T)": 452.6}], "agreement": {"margin": 4.0, "all methods": {"on_each_member's_sign": {"agree": 7, "disagree": 0}, "on_each_pair's_order": {"agree": 19, "disagree": 2}}, "PBE0-D3(BJ) against ωB97M-V": {"on_each_member's_sign": {"agree": 7, "disagree": 0}, "on_each_pair's_order": {"agree": 19, "disagree": 1, "too_close_to_tell": 1}, "mean_difference": -14.0, "mean_absolute_difference_as_percent_of_the_mean_size": 2.6, "mean_absolute_difference_in_changes_between_members_as_percent_of_their_mean_size": 10.2}, "r²SCAN-D4 against ωB97M-V": {"on_each_member's_sign": {"agree": 7, "disagree": 0}, "on_each_pair's_order": {"agree": 19, "disagree": 2}, "mean_difference": -0.129, "mean_absolute_difference_as_percent_of_the_mean_size": 2.4, "mean_absolute_difference_in_changes_between_members_as_percent_of_their_mean_size": 21.3}, "ωB97M(2) against ωB97M-V": {"on_each_member's_sign": {"agree": 7, "disagree": 0}, "on_each_pair's_order": {"agree": 20, "disagree": 0, "too_close_to_tell": 1}, "mean_difference": 1.77, "mean_absolute_difference_as_percent_of_the_mean_size": 1.1, "mean_absolute_difference_in_changes_between_members_as_percent_of_their_mean_size": 8.0}, "CCSD(T) against ωB97M-V": {"on_each_member's_sign": {"agree": 7, "disagree": 0}, "on_each_pair's_order": {"agree": 19, "disagree": 1, "too_close_to_tell": 1}, "mean_difference": 5.83, "mean_absolute_difference_as_percent_of_the_mean_size": 1.4, "mean_absolute_difference_in_changes_between_members_as_percent_of_their_mean_size": 8.6}}}, {"quantity": "the length of the bond that breaks, in Å", "methods_and_checks": ["Relaxed in PBE0-D3(BJ), in the DFT code. On 33 measured gas-phase bond lengths, PBE0-D3(BJ) is off by a mean of 0.009 Å (0.5%), and passes the marks that were set beforehand."], "members": [{"member": "TiF3Cl", "PBE0-D3(BJ)": 1.737}, {"member": "ZrF3Cl", "PBE0-D3(BJ)": 1.884}, {"member": "HfF3Cl", "PBE0-D3(BJ)": 1.881}, {"member": "CF3Cl", "PBE0-D3(BJ)": 1.322}, {"member": "SiF3Cl", "PBE0-D3(BJ)": 1.566}, {"member": "GeF3Cl", "PBE0-D3(BJ)": 1.693}, {"member": "SnF3Cl", "PBE0-D3(BJ)": 1.884}]}]}